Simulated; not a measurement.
{"subject": "Segregation of C to the coincidence interface of Cu(111) with O-terminated α-quartz SiO2(0001)", "series": ["Guests at the coincidence interface of Cu(111) with O-terminated α-quartz SiO2(0001), in which the guest changes", "C at the interfaces of Cu (fcc), in which the other material or the faces that meet changes"], "method": "Plane-wave PAW r²SCAN, at a cutoff of 540 eV, with no spin–orbit coupling, zero-point energy or entropy. The periodic cell has 138 sites and one guest for every 0.66 nm² of the interface, 8.8 Å from its images. Its size is fixed, and its second interface, whose atoms are held, is 14.3 Å away across the Cu. The learned potential PET-MAD proposed forms at the interface from 66 starts. r²SCAN relaxed 7 of those forms, mostly the likeliest to be lowest. The perfect crystal, in a cell of 108 sites, was searched likewise. The starts had the guest both on sites and in holes, and an atom that it replaces goes to the perfect crystal. A guest beside a vacancy wasn't tried, and a large one may lie lower there. Nor was it tried on the sites of the SiO2 or inside that, where it may lie lower. Relaxations ran to 0.015 eV/Å, looser than the program's default, on 6 k-points with a Gaussian smearing of 0.25 eV. Each energy is a single point on 36 k-points, at a smearing of 0.15 eV, with a search for lower electronic states, extrapolated to no smearing. In those the program solves a few k-points and interpolates to the rest, which isn't its default, and the search's trials take a coarser mesh. The other cells' meshes are about as dense. The other methods are such single points on r²SCAN's lowest structures, scaled to their own volume of Cu: PBEsol (510 eV, lengths × 0.9964) and RPBE (510 eV, lengths × 1.0269). Neighbours are an element's atoms up to 1.25 times as far as its nearest. A segregation energy is a form's energy less that of the guest's lowest form in the perfect crystal, so a negative one means that the interface binds it. Whether the guest would dissolve or precipitate isn't tested.", "known_errors": "In our tests on 6 cases at interfaces, twice the area moved the lowest segregation energy by 0.04 eV on average (8% of the mean size, and at most 0.11 eV), and the change in the work of separation by 0.07 eV on average (8% of the mean size, and at most 0.18 eV). Harder searches on other potentials found a form over 0.05 eV lower, in the bulk or at the interface, in none of 20 random cases, and on the faces in 4 of 20. None of those tests had a compound wire or SiO2. ", "lab_check": "Too few measurements could be compared to pass or fail our segregation energies at interfaces. Against the only one, a loosely measured enthalpy at Al's interface with Al₂O₃, r²SCAN bound the guest too weakly, by 57% of the measured size.", "clean_interface": {"method": "r²SCAN", "surface_cells_of_wire_and_partner": [4, 1], "angle_between_their_shortest_lattice_vectors_deg": 0.0, "wire_strain_percent": 0, "partner_principal_strains_percent": [2.8, 2.8], "wire_thickness_A": 14.3, "partner_thickness_A": 10.9, "wire_atoms_in_a_full_layer": 12, "wire_atoms_added_at_the_interface": 3, "wires_outer_layers": [{"atoms": 3, "spacing_from_the_partners_first_layer_A": 0.12}, {"atoms": 12, "spacing_from_the_partners_first_layer_A": 2.1}], "pairs_across_the_interface": {"Cu-O": {"shortest_A": 1.81, "within_2.38_A": {"pairs_per_nm2": 18.1, "mean_A": 1.93}}, "Cu-Si": {"shortest_A": 2.73, "within_2.92_A": {"pairs_per_nm2": 9.0, "mean_A": 2.76}}}, "work_of_separation_J_m2": 4.25, "parted_face": "The faces keep the interface's own arrangement or number of atoms, so they aren't both perfect.", "work_of_adhesion_against_a_perfect_face_J_m2": 3.77, "work_of_parting_one_layer_within_the_wire_J_m2": 3.17, "bonds_that_the_partners_bare_face_formed_A": {"O-O": [1.61, 1.61, 1.61]}, "found_by": "learned potentials' searches over translations and the number of the wire's atoms, with the lowest forms relaxed in r²SCAN. The orientation and termination were chosen, and the interface was kept sharp."}, "in_the_perfect_crystal": [{"form": "interstitial", "r²SCAN": {"nearest_site_of_the_clean_cell_A": 1.79, "guest_to_neighbours_A": {"Cu": [1.9, 1.9, 1.91, 1.91, 1.91, 1.91]}, "guest_Voronoi_volume_A3": 6.9, "largest_move_of_the_host_A": 0.12, "guest_Bader_charge_e": -1.01}}, {"form": "off its site, with one Cu site left empty 1.6 Å away", "r²SCAN": {"site_without_the_guest": {"neighbours": "12 Cu at a mean 2.53 Å", "Voronoi_volume_A3": 11.4}, "guest_off_that_site_A": 1.55, "guest_to_neighbours_A": {"Cu": [1.89, 1.89, 1.89, 1.89, 2.05]}, "guest_Voronoi_volume_A3": 9.7, "largest_move_of_the_host_A": 0.09, "guest_Bader_charge_e": -0.88, "above_the_lowest_eV": 1.0}}], "at_the_interface": [{"form": "in place of Cu, 0.7 Å from the plane, towards the SiO2 (the roomiest site)", "such_places_per_nm2": 4.52, "r²SCAN": {"site_without_the_guest": {"neighbours": "2 O at a mean 1.81 Å and 4 Cu at a mean 2.66 Å", "Voronoi_volume_A3": 13.3}, "guest_off_that_site_A": 0.46, "guest_to_neighbours_A": {"O": [1.32, 1.33]}, "guest_Voronoi_volume_A3": 8.8, "largest_move_of_the_host_A": 1.26, "guest_Bader_charge_e": 1.16, "segregation_energy_eV": -0.64}}, {"form": "interstitial, 2.0 Å from the plane", "such_places_per_nm2": 4.52, "r²SCAN": {"nearest_site_of_the_clean_cell_A": 1.5, "guest_to_neighbours_A": {"Cu": [1.85, 1.91, 1.91, 1.92, 1.93, 2.17]}, "guest_Voronoi_volume_A3": 7.5, "largest_move_of_the_host_A": 0.56, "guest_Bader_charge_e": -0.99, "segregation_energy_eV": -0.39}}, {"form": "near a site of Cu, whose atom it has pushed into a hole, on the plane", "such_places_per_nm2": 4.52, "r²SCAN": {"site_without_the_guest": {"neighbours": "2 O at a mean 1.81 Å and 4 Cu at a mean 2.66 Å", "Voronoi_volume_A3": 13.3}, "guest_to_the_pushed_atom_A": 2.01, "guest_off_that_site_A": 0.84, "guest_to_neighbours_A": {"O": [1.32]}, "guest_Voronoi_volume_A3": 8.8, "largest_move_of_the_host_but_for_the_pushed_atom_A": 0.49, "guest_Bader_charge_e": 0.18, "segregation_energy_eV": -0.34}}, {"form": "near a site of Cu, whose atom it has pushed into a hole, on the plane", "such_places_per_nm2": 4.52, "r²SCAN": {"site_without_the_guest": {"neighbours": "2 O at a mean 1.81 Å and 4 Cu at a mean 2.66 Å", "Voronoi_volume_A3": 13.3}, "guest_to_the_pushed_atom_A": 1.95, "guest_off_that_site_A": 1.0, "guest_to_neighbours_A": {"O": [1.32]}, "guest_Voronoi_volume_A3": 8.6, "largest_move_of_the_host_but_for_the_pushed_atom_A": 1.29, "guest_Bader_charge_e": 0.17, "segregation_energy_eV": -0.27}}, {"form": "interstitial, 2.0 Å from the plane", "such_places_per_nm2": 4.52, "r²SCAN": {"nearest_site_of_the_clean_cell_A": 1.07, "guest_to_neighbours_A": {"Cu": [1.81, 1.9, 2.03, 2.03, 2.06, 2.07]}, "guest_Voronoi_volume_A3": 7.9, "largest_move_of_the_host_A": 0.81, "guest_Bader_charge_e": -0.99, "segregation_energy_eV": -0.23}}, {"form": "interstitial, 2.1 Å from the plane", "such_places_per_nm2": 4.52, "r²SCAN": {"nearest_site_of_the_clean_cell_A": 1.67, "guest_to_neighbours_A": {"Cu": [1.86, 1.9, 1.91, 1.94, 1.95, 2.01]}, "guest_Voronoi_volume_A3": 7.2, "largest_move_of_the_host_A": 0.37, "guest_Bader_charge_e": -0.98, "segregation_energy_eV": -0.1}}, {"form": "in place of Cu, 2.3 Å from the plane (the tightest site)", "such_places_per_nm2": 4.52, "r²SCAN": {"site_without_the_guest": {"neighbours": "12 Cu at a mean 2.52 Å", "Voronoi_volume_A3": 11.2}, "guest_off_that_site_A": 1.29, "guest_to_neighbours_A": {"Cu": [1.85, 1.95, 1.96, 1.96, 1.98]}, "guest_Voronoi_volume_A3": 9.6, "largest_move_of_the_host_A": 0.54, "guest_Bader_charge_e": -0.88, "segregation_energy_eV": 0.4}}], "lowest_form": {"segregation_energy_eV": {"r²SCAN": -0.64, "PBEsol": -0.95, "RPBE": -0.75}, "agreement": "The methods agree on the sign. In r²SCAN, PBEsol and RPBE the interface binds the guest. They span 0.31 eV, or 33% of the largest."}, "cohesion": {"method": "The cell is parted between its two materials by 13 Å of vacuum, with a dipole correction, and relaxed. The change in the work of separation is the guest's energy on the faces less that in its lowest form at the interface (Rice and Wang's measure), so a positive one strengthens it and a negative one embrittles it. This is ideal brittle parting, with no plasticity, and it matters only as far as the guest gathers there. r²SCAN relaxed 3 of the potential's forms on the faces. The two materials stay joined at the cell's second interface.", "lab_check": "This sort missed its lab check, of the sign of a guest's effect on adhesion. With the guest in the lowest form that counted on either face, r²SCAN (in some cases r²SCAN+rVV10) had the right sign in 12 of 13 cases where it lowers a measured adhesion, and in 6 of 11 where it raises one (3 of 11 before we found values on oxides' faces unsound, and stopped counting them). With the guest kept on the wire's face those were 9 of 13 and 9 of 11. Most of the measurements are loose, and a bare face can be far more reactive than a real one.", "doubts": ["The bare oxygen-rich face is far more reactive than a real one, and the lowest way of pairing its oxygens wasn't searched for.", "Some of these results are doubtful; see the notes after them."], "with_the_guest_on_the_face_of_the_wire": {"form": "0.5 Å beneath the outermost plane of the face of Cu, which is only of adatoms, though open to the vacuum, with one Cu site left empty 2.8 Å away", "r²SCAN": {"site_without_the_guest": {"neighbours": "5 Cu at a mean 2.42 Å"}, "guest_off_that_site_A": 2.75, "guest_to_neighbours_A": {"Cu": [1.89, 1.89, 1.95, 1.95, 2.05]}, "largest_move_of_the_host_A": 0.73, "guest_Bader_charge_e": -0.89, "change_in_work_function_eV": 0.16, "segregation_energy_eV": -1.18}, "change_in_work_of_separation_eV_per_guest": {"r²SCAN": -0.54, "PBEsol": -0.22, "RPBE": -0.13}, "at_this_coverage": {"r²SCAN": {"J_m2": -0.13, "percent_of_the_clean_work": -3.1}}, "agreement": "The methods agree on the sign. In r²SCAN, PBEsol and RPBE it lowers the work of this parting, which may not be the easiest. They span 0.41 eV, or 76% of the largest."}, "with_the_guest_on_the_face_of_the_other_material": "No value is given. That parting may be the easier one.", "notes_on_the_results": {"doubts": ["The clean Cu parts more easily within itself, so this isn't where the joint would break, and its own atoms may also gain by staying on the other face."]}}, "structure": {"about": "The lowest form at the interface, relaxed in r²SCAN, in Å, from the guest outwards. The interface is normal to z.", "cell": [[7.585, 4.379, 0.0], [-7.585, 4.379, 0.0], [0.928, 1.624, 25.148]], "atoms": "C 0.00 0.00 0.00; O -0.95 -0.24 0.89; O 0.90 0.89 0.39; Cu 0.26 -0.83 -1.74; Cu -0.98 1.30 -1.90; Si -1.24 -1.84 1.37; Si 1.03 2.27 1.35; Cu 1.59 1.35 -1.92; O 0.18 -2.17 2.02; Cu -2.27 -0.88 -1.99; O -1.56 -2.76 0.11; O 0.07 2.04 2.60; O 3.25 -0.77 0.41; Cu 2.85 -0.86 -1.68; O 0.66 3.49 0.38; Cu -1.00 -3.05 -1.81; Cu 1.53 -3.03 -1.91; O -3.76 1.01 0.30; Cu 0.30 3.51 -1.71; O -2.45 -1.97 2.42; O 2.56 2.44 1.85; Cu -0.94 -0.14 -3.94; O -2.40 2.67 1.90; Si 1.29 -2.18 3.19; Cu -3.50 1.27 -1.73; Cu 1.58 -0.17 -3.84; Si -1.42 2.36 3.15; O 1.33 -0.78 3.99; Cu 0.29 2.07 -3.88; O 2.72 -2.44 2.50; Si 3.73 -2.07 1.26; Cu 0.27 -2.30 -3.85; O -1.96 1.05 3.92; Cu 4.64 0.39 0.14; Cu 4.05 1.33 -2.02; Cu -2.25 2.02 -3.88; Cu -2.22 -2.34 -3.96; O 3.29 1.04 3.90; Cu -4.76 -0.89 -2.00; Cu -3.50 -0.12 -3.95; Cu 2.80 2.04 -3.99; Cu 2.84 -2.32 -3.83; Si 3.64 2.38 3.08; Si 2.20 0.29 4.86; Cu -5.38 0.13 0.14; O 0.85 -3.41 4.13; O -1.29 3.67 4.06; Cu 4.08 -0.17 -3.93; O -3.97 -0.71 4.05; Si -3.00 0.28 4.89; Cu 5.36 -0.90 -1.92; O 1.17 1.35 5.51; Cu 0.32 0.59 -5.95; Cu -0.96 -1.61 -5.99; Cu 1.57 -1.61 -5.92; O -2.12 -0.52 5.97; Cu -2.22 0.58 -5.98; O -1.36 -2.99 5.53; Cu -0.97 2.77 -5.93; Cu 2.82 0.57 -5.98; O 3.02 -0.48 6.01; Cu 1.55 2.78 -5.98; O -3.97 1.37 5.56; Cu 0.28 -3.78 -5.96; Cu -3.49 -1.60 -5.99; Si -1.58 -1.87 6.68; Si 0.95 2.43 6.71; O 0.37 3.81 6.11; Cu -6.06 -0.12 -3.93; Cu 4.09 -1.63 -5.96; O -0.15 -1.63 7.39; Cu -4.77 0.59 -5.96; Cu 6.63 -0.13 -3.85; Si 3.49 -1.87 6.70; O -0.15 1.90 7.76; Cu 5.35 0.57 -5.97; Cu 0.31 -0.88 -8.01; Cu -0.95 1.31 -8.02; O 2.38 2.71 7.39; Cu 1.57 1.31 -8.03; O -2.65 2.74 7.37; Cu -2.22 -0.89 -8.04; O 2.38 -2.37 7.75; Cu 2.83 -0.89 -8.03; Cu -0.97 -3.07 -8.04; Cu 1.56 -3.07 -8.02; Cu 0.29 3.50 -8.03; Si 7.23 0.27 4.96; Si 0.95 -2.14 8.47; Cu -3.49 1.30 -8.03; Si -1.58 2.24 8.47; Cu 4.10 1.30 -8.04; Cu -4.75 -0.88 -8.03; O 4.90 1.99 7.73; Si 3.48 2.24 8.47; O -2.06 0.92 9.27; Cu 5.36 -0.90 -8.01; O 1.14 -0.98 9.61; O 3.00 0.92 9.27; O 0.47 -3.46 9.27; Cu -0.94 -0.16 -10.07; Cu 1.57 -0.16 -10.09; O -1.39 3.40 9.61; Cu 0.31 2.03 -10.10; Cu 0.31 -2.35 -10.09; O -3.92 -0.98 9.61; Cu -2.22 2.03 -10.09; Cu -2.22 -2.36 -10.11; Cu -3.49 -0.16 -10.09; Cu 1.32 0.77 10.64; Cu 2.84 -2.36 -10.10; Cu 4.11 -0.17 -10.07; Cu -1.22 0.68 11.00; Cu -0.97 -4.54 -10.09; Cu -0.08 -1.48 11.08; Cu -3.74 0.77 10.64; Cu 0.00 2.86 10.99; Cu 2.53 -1.52 10.99; Cu -2.53 -1.52 10.99; Cu -4.75 -2.35 -10.10; Cu 3.84 0.68 11.00; Cu 2.45 2.90 11.08; Cu -6.01 -0.16 -10.07; Cu -2.61 2.90 11.08; Cu 0.30 0.54 -12.18; Cu -0.93 -1.61 -12.15; Cu -2.21 0.54 -12.10; Cu 1.57 -1.63 -12.16; Cu 6.38 0.77 10.64; Cu 2.85 0.54 -12.10; Cu -0.96 2.75 -12.17; Cu -6.27 0.68 11.00; Cu 0.32 -3.83 -12.10; Cu -3.49 -1.63 -12.17; Cu 4.13 -1.61 -12.15; Cu -2.23 -3.85 -12.18; Cu -4.76 0.53 -12.18; Cu -5.99 -1.61 -12.15"}, "run_times": ["relaxations with the learned potential PET-MAD, which propose the guest's sites, 4 runs (108 to 138 atoms): 87 to 587 s each on 16 vCPUs (AMD EPYC, Intel Xeon, Intel Xeon 6975P-C).", "r²SCAN relaxation, 19 runs (108 to 139 atoms): 102 to 1,663 s each on 8 vCPUs (AMD EPYC, AMD EPYC 9755, Intel Xeon).", "r²SCAN single point, with a search for lower electronic states, in the DFT code, 2 runs (108 to 138 atoms): 44 s each on one H200.", "r²SCAN single point, with a search for lower electronic states, in the DFT code, 10 runs (108 to 139 atoms): 556 to 2,325 s each on 16 vCPUs (AMD EPYC, Intel Xeon).", "PBEsol stresses of the perfect crystal, for its lattice, in the DFT code (1 atoms): 4 s on 16 vCPUs (AMD EPYC).", "PBEsol single point, with a search for lower electronic states, in the DFT code (109 atoms): 328 s on 16 vCPUs (AMD EPYC).", "PBEsol single point, with a search for lower electronic states, in the DFT code (108 atoms): 24 s on one H200.", "RPBE stresses of the perfect crystal, for its lattice, in the DFT code (1 atoms): 5 s on 16 vCPUs (AMD EPYC).", "RPBE single point, with a search for lower electronic states, in the DFT code (109 atoms): 376 s on 16 vCPUs (Intel Xeon).", "RPBE single point, with a search for lower electronic states, in the DFT code, 3 runs (108 to 138 atoms): 30 to 48 s each on one H200.", "r²SCAN single point, with a search for lower electronic states, in the DFT code, 2 runs (138 to 139 atoms): 46 to 71 s each on one H100.", "PBEsol single point, with a search for lower electronic states, in the DFT code, 5 runs (138 atoms): 26 to 45 s each on one H100.", "RPBE single point, with a search for lower electronic states, in the DFT code, 3 runs (138 atoms): 27 to 46 s each on one H100.", "r²SCAN relaxation, 3 runs (138 atoms): 218 to 513 s each on 16 vCPUs (AMD EPYC, Intel Xeon).", "r²SCAN relaxation, 3 runs (138 to 139 atoms): 14 to 17 s each on one H100."]}